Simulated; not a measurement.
{"material": "amorphous Dy₀.₇Si₀.₃O₁.₆₅ on 4H-SiC", "family": "amorphous insulators on GaN and silicon carbide", "design": {"channel": "4H-SiC", "host": "Dy", "guest": "Si", "share": 0.3, "nitrogen": 0}, "what": "one periodic stack of amorphous Dy₀.₇Si₀.₃O₁.₆₅ and 4H-SiC(0001), with two interfaces", "formula": "Dy26C120H24O73Si131", "method": "Quenched from the melt with the learned potential PET-MAD, and partly relaxed in r²SCAN (our DFT code) with the channel's inner planes held. The barriers use this stack's line-up, HSE06 edges for the channel, and dielectric-dependent PBE0 edges for the vibrating glass. The channel is two mirrored halves, whose backs are capped with hydrogen and face each other across a gap.", "check_against_measurements": {"summary": "Barriers for holes were compared with 18 photoemission values from three groups, mostly of simple oxides on GaN. A change of insulator within one group's values was 0.63 eV off, against 1.03 eV for predicting no change, but among the metal oxides alone it was hardly better than predicting no change. Barriers for electrons failed the same check (1.6 eV off, no better than no change), and oxynitrides, the interface's own dipole and the other properties are unchecked.", "properties": {"barrier for holes": {"bar": "missed, with an error in a change of 0.63 eV, where 0.5 was allowed and predicting no change gives 1.03", "least_change_taken_as_resolved": "0.65 eV"}}, "failed": {"barrier for electrons": "an error in a change of 1.63 eV, against a bar of 0.50 and 1.60 for predicting no change"}}, "known_limit": "Against 12 measured cases on GaN and SiC, ten of this method's conduction edges were within about 0.8 eV, as often high as low. MgO's was about 3 eV too low, and that of an oxide of Al and Ti 1.5 eV too high. So a change in the barrier for electrons between insulators was no better than predicting none. Where our DFT code holds a lanthanide's 4f shell in the core, it uses pslibrary's PAW files with an added f projector. That projector was set by agreement with VASP, so a repeat in VASP isn't wholly independent.", "caveats": ["The learned potential treated Dy as Y. DFT has Dy with its 4f shell in the core, so the edges leave out any 4f levels.", "By our own rule, a cell is partly crystallised if its cations' strongest Bragg peak is over half a perfect crystal's. Glassy ones have 0.15 to 0.4 of it, and some lie between.", "The hybrid's gaps of these glasses can miss those of real films by about 2 eV either way. Silica's is 9.9 eV against a measured 8.9 (Afanas'ev and Stesmans, 2000), and MgO's barriers on GaN are 2.3 eV for holes and 0.1 for electrons, against a measured 1.2 and 2.8 (Supardan and colleagues, 2019)."], "quench_ps": 13.8, "partly_crystallised": false, "strongest_bragg_peak_of_the_cations": 0.224, "barriers_ev": {"electrons": 0.872, "holes": 2.498}, "r2scan_gap_at_one_k_point_ev": 2.76, "largest_force_left_ev_angstrom": 0.06, "structure_from_learned_potential": {"lattice_angstrom": [[9.228, 5.328, 0.0], [-9.228, 5.328, 0.0], [0.0, 0.0, 45.07]], "sites_fractional": [["Si", 0.9997, 0.4982, 0.6082], ["Si", 0.1658, 0.8387, 0.6074], ["Si", 0.0022, 0.0023, 0.6082], ["Si", 0.1672, 0.336, 0.6074], ["Si", 0.3383, 0.6699, 0.6091], ["Si", 0.3358, 0.1732, 0.6071], ["Si", 0.506, 0.5006, 0.6095], ["Si", 0.6699, 0.8328, 0.6081], ["Si", 0.4997, 0.9976, 0.6085], ["Si", 0.6683, 0.3287, 0.6069], ["Si", 0.8327, 0.6642, 0.6082], ["Si", 0.8383, 0.1682, 0.6083], ["C", 0.1689, 0.6688, 0.596], ["C", 0.3356, 0.0036, 0.5946], ["C", 0.1678, 0.1696, 0.5939], ["C", 0.3374, 0.5024, 0.5957], ["C", 0.5012, 0.8331, 0.5943], ["C", 0.5034, 0.3355, 0.5937], ["C", 0.6678, 0.6656, 0.594], ["C", 0.8353, 0.0013, 0.5942], ["C", 0.6677, 0.1613, 0.5944], ["C", 0.8355, 0.4996, 0.594], ["C", 0.9986, 0.8332, 0.5939], ["C", 0.0015, 0.3349, 0.5931], ["Si", 0.167, 0.6668, 0.5527], ["Si", 0.3339, 0.0009, 0.5523], ["Si", 0.1665, 0.1672, 0.5521], ["Si", 0.3345, 0.5008, 0.5527], ["Si", 0.5002, 0.8332, 0.5523], ["Si", 0.5006, 0.3342, 0.5521], ["Si", 0.6667, 0.6662, 0.5523], ["Si", 0.8336, 0.0003, 0.5524], ["Si", 0.6667, 0.1651, 0.5523], ["Si", 0.8338, 0.5001, 0.5522], ["Si", 0.9992, 0.8331, 0.5522], ["Si", 0.9998, 0.3333, 0.5518], ["C", 0.1667, 0.5, 0.5383], ["C", 0.3333, 0.8333, 0.5383], ["C", 0.1667, 1.0, 0.5383], ["C", 0.3333, 0.3333, 0.5383], ["C", 0.5, 0.6667, 0.5383], ["C", 0.5, 0.1667, 0.5383], ["C", 0.6667, 0.5, 0.5383], ["C", 0.8333, 0.8333, 0.5383], ["C", 0.6667, 1.0, 0.5383], ["C", 0.8333, 0.3333, 0.5383], ["C", 0.0, 0.6667, 0.5383], ["C", 0.0, 0.1667, 0.5383], ["Si", 0.1667, 0.5, 0.4963], ["Si", 0.3333, 0.8333, 0.4963], ["Si", 0.1667, 1.0, 0.4963], ["Si", 0.3333, 0.3333, 0.4963], ["Si", 0.5, 0.6667, 0.4963], ["Si", 0.5, 0.1667, 0.4963], ["Si", 0.6667, 0.5, 0.4963], ["Si", 0.8333, 0.8333, 0.4963], ["Si", 0.6667, 1.0, 0.4963], ["Si", 0.8333, 0.3333, 0.4963], ["Si", 0.0, 0.6667, 0.4963], ["Si", 0.0, 0.1667, 0.4963], ["C", 0.1667, 0.6667, 0.4823], ["C", 0.3333, 0.0, 0.4823], ["C", 0.1667, 0.1667, 0.4823], ["C", 0.3333, 0.5, 0.4823], ["C", 0.5, 0.8333, 0.4823], ["C", 0.5, 0.3333, 0.4823], ["C", 0.6667, 0.6667, 0.4823], ["C", 0.8333, 0.0, 0.4823], ["C", 0.6667, 0.1667, 0.4823], ["C", 0.8333, 0.5, 0.4823], ["C", 0.0, 0.8333, 0.4823], ["C", 0.0, 0.3333, 0.4823], ["Si", 0.1667, 0.6667, 0.4404], ["Si", 0.3333, 0.0, 0.4404], ["Si", 0.1667, 0.1667, 0.4404], ["Si", 0.3333, 0.5, 0.4404], ["Si", 0.5, 0.8333, 0.4404], ["Si", 0.5, 0.3333, 0.4404], ["Si", 0.6667, 0.6667, 0.4404], ["Si", 0.8333, 0.0, 0.4404], ["Si", 0.6667, 0.1667, 0.4404], ["Si", 0.8333, 0.5, 0.4404], ["Si", 0.0, 0.8333, 0.4404], ["Si", 0.0, 0.3333, 0.4404], ["C", 1.0, 0.5, 0.4266], ["C", 0.1667, 0.8333, 0.4266], ["C", 0.0, 0.0, 0.4266], ["C", 0.1667, 0.3333, 0.4266], ["C", 0.3333, 0.6667, 0.4266], ["C", 0.3333, 0.1667, 0.4266], ["C", 0.5, 0.5, 0.4266], ["C", 0.6667, 0.8333, 0.4266], ["C", 0.5, 1.0, 0.4266], ["C", 0.6667, 0.3333, 0.4266], ["C", 0.8333, 0.6667, 0.4266], ["C", 0.8333, 0.1667, 0.4266], ["Si", 1.0, 0.5, 0.3846], ["Si", 0.1667, 0.8333, 0.3846], ["Si", 0.0, 0.0, 0.3846], ["Si", 0.1667, 0.3333, 0.3846], ["Si", 0.3333, 0.6667, 0.3846], ["Si", 0.3333, 0.1667, 0.3846], ["Si", 0.5, 0.5, 0.3846], ["Si", 0.6667, 0.8333, 0.3846], ["Si", 0.5, 1.0, 0.3846], ["Si", 0.6667, 0.3333, 0.3846], ["Si", 0.8333, 0.6667, 0.3846], ["Si", 0.8333, 0.1667, 0.3846], ["C", 0.1667, 0.6667, 0.3706], ["C", 0.3333, 0.0, 0.3706], ["C", 0.1667, 0.1667, 0.3706], ["C", 0.3333, 0.5, 0.3706], ["C", 0.5, 0.8333, 0.3706], ["C", 0.5, 0.3333, 0.3706], ["C", 0.6667, 0.6667, 0.3706], ["C", 0.8333, 0.0, 0.3706], ["C", 0.6667, 0.1667, 0.3706], ["C", 0.8333, 0.5, 0.3706], ["C", 0.0, 0.8333, 0.3706], ["C", 0.0, 0.3333, 0.3706], ["H", 0.1667, 0.6667, 0.3468], ["H", 0.3333, 0.0, 0.3468], ["H", 0.1667, 0.1667, 0.3468], ["H", 0.3333, 0.5, 0.3468], ["H", 0.5, 0.8333, 0.3468], ["H", 0.5, 0.3333, 0.3468], ["H", 0.6667, 0.6667, 0.3468], ["H", 0.8333, 0.0, 0.3468], ["H", 0.6667, 0.1667, 0.3468], ["H", 0.8333, 0.5, 0.3468], ["H", 0.0, 0.8333, 0.3468], ["H", 0.0, 0.3333, 0.3468], ["Si", 0.9982, 0.5, 0.9991], ["Si", 0.1646, 0.8389, 0.9976], ["Si", 0.0007, 0.0074, 0.0017], ["Si", 0.1661, 0.3366, 0.0009], ["Si", 0.3346, 0.6727, 0.9978], ["Si", 0.3339, 0.1708, 0.9988], ["Si", 0.4989, 0.5028, 0.9988], ["Si", 0.6699, 0.8366, 0.9991], ["Si", 0.5017, 0.0031, 0.9974], ["Si", 0.6688, 0.3366, 0.9995], ["Si", 0.8307, 0.6647, 0.9999], ["Si", 0.8331, 0.1694, 0.0032], ["C", 0.1663, 0.6711, 0.0121], ["C", 0.3339, 0.0019, 0.0122], ["C", 0.1681, 0.1707, 0.0144], ["C", 0.3325, 0.5043, 0.0126], ["C", 0.5017, 0.837, 0.0125], ["C", 0.5009, 0.3364, 0.0132], ["C", 0.6663, 0.6685, 0.0136], ["C", 0.8335, 0.0023, 0.015], ["C", 0.665, 0.1679, 0.0135], ["C", 0.8339, 0.5015, 0.0142], ["C", 0.9984, 0.8369, 0.0126], ["C", 0.0004, 0.3363, 0.015], ["Si", 0.1669, 0.6679, 0.0549], ["Si", 0.3336, 0.9999, 0.0549], ["Si", 0.1672, 0.1674, 0.0561], ["Si", 0.3333, 0.5011, 0.0553], ["Si", 0.4999, 0.8339, 0.055], ["Si", 0.5003, 0.334, 0.0553], ["Si", 0.6663, 0.6667, 0.0555], ["Si", 0.8331, 0.9998, 0.0565], ["Si", 0.6655, 0.1665, 0.0558], ["Si", 0.8333, 0.5002, 0.0558], ["Si", 0.9999, 0.8338, 0.0555], ["Si", 0.0004, 0.3344, 0.0564], ["C", 0.1667, 0.5, 0.0697], ["C", 0.3333, 0.8333, 0.0697], ["C", 0.1667, 1.0, 0.0697], ["C", 0.3333, 0.3333, 0.0697], ["C", 0.5, 0.6667, 0.0697], ["C", 0.5, 0.1667, 0.0697], ["C", 0.6667, 0.5, 0.0697], ["C", 0.8333, 0.8333, 0.0697], ["C", 0.6667, 1.0, 0.0697], ["C", 0.8333, 0.3333, 0.0697], ["C", 0.0, 0.6667, 0.0697], ["C", 0.0, 0.1667, 0.0697], ["Si", 0.1667, 0.5, 0.1117], ["Si", 0.3333, 0.8333, 0.1117], ["Si", 0.1667, 1.0, 0.1117], ["Si", 0.3333, 0.3333, 0.1117], ["Si", 0.5, 0.6667, 0.1117], ["Si", 0.5, 0.1667, 0.1117], ["Si", 0.6667, 0.5, 0.1117], ["Si", 0.8333, 0.8333, 0.1117], ["Si", 0.6667, 1.0, 0.1117], ["Si", 0.8333, 0.3333, 0.1117], ["Si", 0.0, 0.6667, 0.1117], ["Si", 0.0, 0.1667, 0.1117], ["C", 0.1667, 0.6667, 0.1257], ["C", 0.3333, 0.0, 0.1257], ["C", 0.1667, 0.1667, 0.1257], ["C", 0.3333, 0.5, 0.1257], ["C", 0.5, 0.8333, 0.1257], ["C", 0.5, 0.3333, 0.1257], ["C", 0.6667, 0.6667, 0.1257], ["C", 0.8333, 0.0, 0.1257], ["C", 0.6667, 0.1667, 0.1257], ["C", 0.8333, 0.5, 0.1257], ["C", 0.0, 0.8333, 0.1257], ["C", 0.0, 0.3333, 0.1257], ["Si", 0.1667, 0.6667, 0.1676], ["Si", 0.3333, 0.0, 0.1676], ["Si", 0.1667, 0.1667, 0.1676], ["Si", 0.3333, 0.5, 0.1676], ["Si", 0.5, 0.8333, 0.1676], ["Si", 0.5, 0.3333, 0.1676], ["Si", 0.6667, 0.6667, 0.1676], ["Si", 0.8333, 0.0, 0.1676], ["Si", 0.6667, 0.1667, 0.1676], ["Si", 0.8333, 0.5, 0.1676], ["Si", 0.0, 0.8333, 0.1676], ["Si", 0.0, 0.3333, 0.1676], ["C", 1.0, 0.5, 0.1814], ["C", 0.1667, 0.8333, 0.1814], ["C", 0.0, 0.0, 0.1814], ["C", 0.1667, 0.3333, 0.1814], ["C", 0.3333, 0.6667, 0.1814], ["C", 0.3333, 0.1667, 0.1814], ["C", 0.5, 0.5, 0.1814], ["C", 0.6667, 0.8333, 0.1814], ["C", 0.5, 1.0, 0.1814], ["C", 0.6667, 0.3333, 0.1814], ["C", 0.8333, 0.6667, 0.1814], ["C", 0.8333, 0.1667, 0.1814], ["Si", 1.0, 0.5, 0.2235], ["Si", 0.1667, 0.8333, 0.2235], ["Si", 0.0, 0.0, 0.2235], ["Si", 0.1667, 0.3333, 0.2235], ["Si", 0.3333, 0.6667, 0.2235], ["Si", 0.3333, 0.1667, 0.2235], ["Si", 0.5, 0.5, 0.2235], ["Si", 0.6667, 0.8333, 0.2235], ["Si", 0.5, 1.0, 0.2235], ["Si", 0.6667, 0.3333, 0.2235], ["Si", 0.8333, 0.6667, 0.2235], ["Si", 0.8333, 0.1667, 0.2235], ["C", 0.1667, 0.6667, 0.2375], ["C", 0.3333, 0.0, 0.2375], ["C", 0.1667, 0.1667, 0.2375], ["C", 0.3333, 0.5, 0.2375], ["C", 0.5, 0.8333, 0.2375], ["C", 0.5, 0.3333, 0.2375], ["C", 0.6667, 0.6667, 0.2375], ["C", 0.8333, 0.0, 0.2375], ["C", 0.6667, 0.1667, 0.2375], ["C", 0.8333, 0.5, 0.2375], ["C", 0.0, 0.8333, 0.2375], ["C", 0.0, 0.3333, 0.2375], ["H", 0.1667, 0.6667, 0.2612], ["H", 0.3333, 0.0, 0.2612], ["H", 0.1667, 0.1667, 0.2612], ["H", 0.3333, 0.5, 0.2612], ["H", 0.5, 0.8333, 0.2612], ["H", 0.5, 0.3333, 0.2612], ["H", 0.6667, 0.6667, 0.2612], ["H", 0.8333, 0.0, 0.2612], ["H", 0.6667, 0.1667, 0.2612], ["H", 0.8333, 0.5, 0.2612], ["H", 0.0, 0.8333, 0.2612], ["H", 0.0, 0.3333, 0.2612], ["O", 0.8912, 0.405, 0.8968], ["O", 0.1418, 0.3168, 0.9641], ["O", 0.2542, 0.2803, 0.8855], ["Dy", 0.1248, 0.3033, 0.7378], ["Si", 0.7102, 0.5481, 0.7373], ["Si", 0.1733, 0.8826, 0.6783], ["O", 0.19, 0.8921, 0.8183], ["O", 0.2809, 0.8198, 0.688], ["Dy", 0.369, 0.0599, 0.9292], ["Dy", 0.5887, 0.2057, 0.7963], ["Si", 0.0077, 0.3369, 0.6594], ["O", 0.29, 0.6251, 0.7829], ["O", 0.9961, 0.4904, 0.9633], ["O", 0.7329, 0.5177, 0.8716], ["O", 0.7878, 0.6951, 0.7567], ["O", 0.3117, 0.08, 0.8707], ["O", 0.7211, 0.7198, 0.9115], ["O", 0.999, 0.4781, 0.6451], ["O", 0.074, 0.9773, 0.896], ["Dy", 0.6964, 0.4594, 0.6745], ["Dy", 0.532, 0.8258, 0.9297], ["O", 0.6161, 0.4084, 0.7587], ["O", 0.8249, 0.655, 0.6446], ["Dy", 0.1982, 0.0823, 0.8012], ["Dy", 0.1717, 0.832, 0.8667], ["Dy", 0.8454, 0.8461, 0.6714], ["O", 0.8925, 0.1436, 0.7548], ["O", 0.3387, 0.6856, 0.9611], ["O", 0.6098, 0.1894, 0.8441], ["O", 0.8482, 0.1705, 0.9662], ["O", 0.9934, 0.4218, 0.7513], ["O", 0.3412, 0.786, 0.8477], ["Dy", 0.6965, 0.7183, 0.8643], ["Dy", 0.9301, 0.8377, 0.9324], ["Dy", 0.1477, 0.6594, 0.9344], ["O", 0.1558, 0.3494, 0.644], ["O", 0.9438, 0.9464, 0.7885], ["O", 0.5389, 0.7636, 0.7543], ["Dy", 0.4251, 0.5582, 0.6844], ["Dy", 0.74, 0.2228, 0.9268], ["O", 0.5119, 0.0105, 0.9601], ["O", 0.6847, 0.8489, 0.9632], ["O", 0.151, 0.8436, 0.9606], ["O", 0.1643, 0.8548, 0.6433], ["O", 0.8258, 0.5231, 0.7174], ["Si", 0.3405, 0.2102, 0.6781], ["O", 0.0927, 0.1004, 0.8434], ["O", 0.9614, 0.185, 0.9175], ["O", 0.4144, 0.2772, 0.8169], ["Dy", 0.4116, 0.2483, 0.7393], ["O", 0.68, 0.339, 0.9633], ["O", 0.1315, 0.3086, 0.7939], ["O", 0.6693, 0.3142, 0.6419], ["O", 0.6887, 0.1893, 0.743], ["Si", 0.3776, 0.6161, 0.7537], ["O", 0.3335, 0.1915, 0.643], ["Dy", 0.7053, 0.7873, 0.7912], ["O", 0.236, 0.0456, 0.691], ["O", 0.2209, 0.5821, 0.8943], ["O", 0.6136, 0.5666, 0.7091], ["Si", 0.9955, 0.1795, 0.9516], ["Si", 0.333, 0.6504, 0.8665], ["Si", 0.4201, 0.8372, 0.6679], ["O", 0.5527, 0.981, 0.8011], ["Dy", 0.0851, 0.3487, 0.8836], ["O", 0.6721, 0.828, 0.6437], ["O", 0.2844, 0.5836, 0.7229], ["O", 0.8466, 0.9317, 0.7148], ["Si", 0.8952, 0.5392, 0.8786], ["Si", 0.8461, 0.2682, 0.7588], ["O", 0.3794, 0.4626, 0.7573], ["O", 0.3259, 0.169, 0.9632], ["O", 0.355, 0.6852, 0.6472], ["O", 0.497, 0.2609, 0.6931], ["Dy", 0.9247, 0.1227, 0.814], ["O", 0.3834, 0.0816, 0.7714], ["O", 0.3048, 0.8543, 0.9075], ["O", 0.9682, 0.2948, 0.8441], ["O", 0.0237, 0.3516, 0.6944], ["O", 0.9997, 0.5883, 0.849], ["O", 0.8309, 0.2893, 0.7944], ["O", 0.5116, 0.498, 0.6462], ["O", 0.9826, 0.6835, 0.9008], ["Dy", 0.0044, 0.8963, 0.7434], ["O", 0.1343, 0.7796, 0.7524], ["O", 0.0047, 0.0026, 0.6439], ["O", 0.4988, 0.5062, 0.9628], ["O", 0.2644, 0.5126, 0.8436], ["Dy", 0.0704, 0.6117, 0.7208], ["O", 0.021, 0.7907, 0.6953], ["Si", 0.1771, 0.1143, 0.8746], ["Dy", 0.0567, 0.4666, 0.8126], ["Dy", 0.5791, 0.9756, 0.8527], ["O", 0.1751, 0.1331, 0.7501], ["O", 0.7449, 0.9152, 0.8367], ["Dy", 0.6438, 0.4918, 0.9348], ["O", 0.6317, 0.0205, 0.9016], ["O", 0.8679, 0.1916, 0.6448], ["O", 0.9968, 0.0318, 0.9635], ["O", 0.8277, 0.6559, 0.9634], ["O", 0.4822, 0.9741, 0.6454], ["O", 0.5272, 0.8316, 0.6921], ["O", 0.5572, 0.2679, 0.9108], ["Dy", 0.5133, 0.2942, 0.8643], ["Dy", 0.6799, 0.9731, 0.7279], ["O", 0.5898, 0.6149, 0.8214], ["Dy", 0.3196, 0.8563, 0.7877], ["Dy", 0.3671, 0.4474, 0.8083], ["O", 0.4976, 0.7158, 0.8788], ["O", 0.2936, 0.3154, 0.6962]]}, "structure_after_r2scan": {"lattice_angstrom": [[9.228, 5.328, 0.0], [-9.228, 5.328, 0.0], [0.0, 0.0, 45.07]], "sites_fractional": [["Si", 0.9986, 0.4974, 0.6082], ["Si", 0.1638, 0.8356, 0.6074], ["Si", 0.001, 0.0008, 0.6084], ["Si", 0.1663, 0.3349, 0.6077], ["Si", 0.3361, 0.6671, 0.6086], ["Si", 0.3336, 0.1701, 0.6073], ["Si", 0.5036, 0.4989, 0.6096], ["Si", 0.6685, 0.8325, 0.6082], ["Si", 0.4975, 0.9946, 0.6088], ["Si", 0.6665, 0.3265, 0.6074], ["Si", 0.8307, 0.6623, 0.6083], ["Si", 0.8373, 0.1671, 0.6084], ["C", 0.1675, 0.6672, 0.5958], ["C", 0.3338, 0.0013, 0.5949], ["C", 0.1667, 0.1684, 0.5942], ["C", 0.3358, 0.5004, 0.5956], ["C", 0.4998, 0.8315, 0.5943], ["C", 0.5016, 0.3334, 0.5941], ["C", 0.6661, 0.6646, 0.5942], ["C", 0.8345, 0.0005, 0.5943], ["C", 0.666, 0.1596, 0.5948], ["C", 0.8336, 0.4977, 0.5943], ["C", 0.9973, 0.8315, 0.594], ["C", 0.0008, 0.3339, 0.5933], ["Si", 0.1667, 0.6665, 0.5527], ["Si", 0.3338, 0.0005, 0.5524], ["Si", 0.1662, 0.167, 0.5522], ["Si", 0.3343, 0.5003, 0.5527], ["Si", 0.5001, 0.833, 0.5523], ["Si", 0.5004, 0.3339, 0.5523], ["Si", 0.6664, 0.6659, 0.5525], ["Si", 0.8335, 0.0002, 0.5525], ["Si", 0.6664, 0.1645, 0.5525], ["Si", 0.8335, 0.4998, 0.5524], ["Si", 0.9988, 0.8328, 0.5523], ["Si", 0.9998, 0.3331, 0.5519], ["C", 0.1667, 0.5, 0.5383], ["C", 0.3333, 0.8333, 0.5383], ["C", 0.1667, 1.0, 0.5383], ["C", 0.3333, 0.3333, 0.5383], ["C", 0.5, 0.6667, 0.5383], ["C", 0.5, 0.1667, 0.5383], ["C", 0.6667, 0.5, 0.5383], ["C", 0.8333, 0.8333, 0.5383], ["C", 0.6667, 1.0, 0.5383], ["C", 0.8333, 0.3333, 0.5383], ["C", 0.0, 0.6667, 0.5383], ["C", 0.0, 0.1667, 0.5383], ["Si", 0.1667, 0.5, 0.4963], ["Si", 0.3333, 0.8333, 0.4963], ["Si", 0.1667, 1.0, 0.4963], ["Si", 0.3333, 0.3333, 0.4963], ["Si", 0.5, 0.6667, 0.4963], ["Si", 0.5, 0.1667, 0.4963], ["Si", 0.6667, 0.5, 0.4963], ["Si", 0.8333, 0.8333, 0.4963], ["Si", 0.6667, 1.0, 0.4963], ["Si", 0.8333, 0.3333, 0.4963], ["Si", 0.0, 0.6667, 0.4963], ["Si", 0.0, 0.1667, 0.4963], ["C", 0.1667, 0.6667, 0.4823], ["C", 0.3333, 0.0, 0.4823], ["C", 0.1667, 0.1667, 0.4823], ["C", 0.3333, 0.5, 0.4823], ["C", 0.5, 0.8333, 0.4823], ["C", 0.5, 0.3333, 0.4823], ["C", 0.6667, 0.6667, 0.4823], ["C", 0.8333, 0.0, 0.4823], ["C", 0.6667, 0.1667, 0.4823], ["C", 0.8333, 0.5, 0.4823], ["C", 0.0, 0.8333, 0.4823], ["C", 0.0, 0.3333, 0.4823], ["Si", 0.1667, 0.6667, 0.4404], ["Si", 0.3333, 0.0, 0.4404], ["Si", 0.1667, 0.1667, 0.4404], ["Si", 0.3333, 0.5, 0.4404], ["Si", 0.5, 0.8333, 0.4404], ["Si", 0.5, 0.3333, 0.4404], ["Si", 0.6667, 0.6667, 0.4404], ["Si", 0.8333, 0.0, 0.4404], ["Si", 0.6667, 0.1667, 0.4404], ["Si", 0.8333, 0.5, 0.4404], ["Si", 0.0, 0.8333, 0.4404], ["Si", 0.0, 0.3333, 0.4404], ["C", 1.0, 0.5, 0.4266], ["C", 0.1667, 0.8333, 0.4266], ["C", 0.0, 0.0, 0.4266], ["C", 0.1667, 0.3333, 0.4266], ["C", 0.3333, 0.6667, 0.4266], ["C", 0.3333, 0.1667, 0.4266], ["C", 0.5, 0.5, 0.4266], ["C", 0.6667, 0.8333, 0.4266], ["C", 0.5, 1.0, 0.4266], ["C", 0.6667, 0.3333, 0.4266], ["C", 0.8333, 0.6667, 0.4266], ["C", 0.8333, 0.1667, 0.4266], ["Si", 1.0, 0.5, 0.3846], ["Si", 0.1667, 0.8333, 0.3846], ["Si", 0.0, 0.0, 0.3846], ["Si", 0.1667, 0.3333, 0.3846], ["Si", 0.3333, 0.6667, 0.3846], ["Si", 0.3333, 0.1667, 0.3846], ["Si", 0.5, 0.5, 0.3846], ["Si", 0.6667, 0.8333, 0.3846], ["Si", 0.5, 1.0, 0.3846], ["Si", 0.6667, 0.3333, 0.3846], ["Si", 0.8333, 0.6667, 0.3846], ["Si", 0.8333, 0.1667, 0.3846], ["C", 0.1667, 0.6667, 0.3706], ["C", 0.3333, 0.0, 0.3706], ["C", 0.1667, 0.1667, 0.3706], ["C", 0.3333, 0.5, 0.3706], ["C", 0.5, 0.8333, 0.3706], ["C", 0.5, 0.3333, 0.3706], ["C", 0.6667, 0.6667, 0.3706], ["C", 0.8333, 0.0, 0.3706], ["C", 0.6667, 0.1667, 0.3706], ["C", 0.8333, 0.5, 0.3706], ["C", 0.0, 0.8333, 0.3706], ["C", 0.0, 0.3333, 0.3706], ["H", 0.1667, 0.6667, 0.3468], ["H", 0.3333, 0.0, 0.3468], ["H", 0.1667, 0.1667, 0.3468], ["H", 0.3333, 0.5, 0.3468], ["H", 0.5, 0.8333, 0.3468], ["H", 0.5, 0.3333, 0.3468], ["H", 0.6667, 0.6667, 0.3468], ["H", 0.8333, 0.0, 0.3468], ["H", 0.6667, 0.1667, 0.3468], ["H", 0.8333, 0.5, 0.3468], ["H", 0.0, 0.8333, 0.3468], ["H", 0.0, 0.3333, 0.3468], ["Si", 0.9972, 0.4974, 0.9998], ["Si", 0.165, 0.8366, 0.9982], ["Si", 0.0003, 0.0049, 0.0019], ["Si", 0.1642, 0.3334, 0.0008], ["Si", 0.3338, 0.67, 0.9978], ["Si", 0.3329, 0.1688, 0.999], ["Si", 0.4988, 0.5008, 0.9987], ["Si", 0.6712, 0.8352, 0.9993], ["Si", 0.5017, 0.0018, 0.9979], ["Si", 0.6683, 0.3337, 0.9999], ["Si", 0.8295, 0.6615, 0.9998], ["Si", 0.8329, 0.168, 0.0039], ["C", 0.1664, 0.6691, 0.0124], ["C", 0.3338, 0.0005, 0.0125], ["C", 0.1675, 0.1687, 0.0145], ["C", 0.3318, 0.5016, 0.0123], ["C", 0.5019, 0.8349, 0.0122], ["C", 0.5005, 0.3347, 0.0132], ["C", 0.6659, 0.6667, 0.0136], ["C", 0.8334, 0.0007, 0.0152], ["C", 0.6649, 0.1662, 0.014], ["C", 0.8331, 0.4996, 0.0144], ["C", 0.9975, 0.8343, 0.0125], ["C", 0.0002, 0.3345, 0.0154], ["Si", 0.167, 0.6675, 0.055], ["Si", 0.3337, 0.9997, 0.055], ["Si", 0.167, 0.1671, 0.0561], ["Si", 0.333, 0.5004, 0.0552], ["Si", 0.5, 0.8335, 0.055], ["Si", 0.5002, 0.3337, 0.0553], ["Si", 0.6663, 0.6662, 0.0554], ["Si", 0.8331, 0.9995, 0.0566], ["Si", 0.6655, 0.1663, 0.056], ["Si", 0.833, 0.4998, 0.0559], ["Si", 0.9995, 0.8333, 0.0554], ["Si", 0.0004, 0.334, 0.0565], ["C", 0.1667, 0.5, 0.0697], ["C", 0.3333, 0.8333, 0.0697], ["C", 0.1667, 1.0, 0.0697], ["C", 0.3333, 0.3333, 0.0697], ["C", 0.5, 0.6667, 0.0697], ["C", 0.5, 0.1667, 0.0697], ["C", 0.6667, 0.5, 0.0697], ["C", 0.8333, 0.8333, 0.0697], ["C", 0.6667, 1.0, 0.0697], ["C", 0.8333, 0.3333, 0.0697], ["C", 0.0, 0.6667, 0.0697], ["C", 0.0, 0.1667, 0.0697], ["Si", 0.1667, 0.5, 0.1117], ["Si", 0.3333, 0.8333, 0.1117], ["Si", 0.1667, 1.0, 0.1117], ["Si", 0.3333, 0.3333, 0.1117], ["Si", 0.5, 0.6667, 0.1117], ["Si", 0.5, 0.1667, 0.1117], ["Si", 0.6667, 0.5, 0.1117], ["Si", 0.8333, 0.8333, 0.1117], ["Si", 0.6667, 1.0, 0.1117], ["Si", 0.8333, 0.3333, 0.1117], ["Si", 0.0, 0.6667, 0.1117], ["Si", 0.0, 0.1667, 0.1117], ["C", 0.1667, 0.6667, 0.1257], ["C", 0.3333, 0.0, 0.1257], ["C", 0.1667, 0.1667, 0.1257], ["C", 0.3333, 0.5, 0.1257], ["C", 0.5, 0.8333, 0.1257], ["C", 0.5, 0.3333, 0.1257], ["C", 0.6667, 0.6667, 0.1257], ["C", 0.8333, 0.0, 0.1257], ["C", 0.6667, 0.1667, 0.1257], ["C", 0.8333, 0.5, 0.1257], ["C", 0.0, 0.8333, 0.1257], ["C", 0.0, 0.3333, 0.1257], ["Si", 0.1667, 0.6667, 0.1676], ["Si", 0.3333, 0.0, 0.1676], ["Si", 0.1667, 0.1667, 0.1676], ["Si", 0.3333, 0.5, 0.1676], ["Si", 0.5, 0.8333, 0.1676], ["Si", 0.5, 0.3333, 0.1676], ["Si", 0.6667, 0.6667, 0.1676], ["Si", 0.8333, 0.0, 0.1676], ["Si", 0.6667, 0.1667, 0.1676], ["Si", 0.8333, 0.5, 0.1676], ["Si", 0.0, 0.8333, 0.1676], ["Si", 0.0, 0.3333, 0.1676], ["C", 1.0, 0.5, 0.1814], ["C", 0.1667, 0.8333, 0.1814], ["C", 0.0, 0.0, 0.1814], ["C", 0.1667, 0.3333, 0.1814], ["C", 0.3333, 0.6667, 0.1814], ["C", 0.3333, 0.1667, 0.1814], ["C", 0.5, 0.5, 0.1814], ["C", 0.6667, 0.8333, 0.1814], ["C", 0.5, 1.0, 0.1814], ["C", 0.6667, 0.3333, 0.1814], ["C", 0.8333, 0.6667, 0.1814], ["C", 0.8333, 0.1667, 0.1814], ["Si", 1.0, 0.5, 0.2235], ["Si", 0.1667, 0.8333, 0.2235], ["Si", 0.0, 0.0, 0.2235], ["Si", 0.1667, 0.3333, 0.2235], ["Si", 0.3333, 0.6667, 0.2235], ["Si", 0.3333, 0.1667, 0.2235], ["Si", 0.5, 0.5, 0.2235], ["Si", 0.6667, 0.8333, 0.2235], ["Si", 0.5, 1.0, 0.2235], ["Si", 0.6667, 0.3333, 0.2235], ["Si", 0.8333, 0.6667, 0.2235], ["Si", 0.8333, 0.1667, 0.2235], ["C", 0.1667, 0.6667, 0.2375], ["C", 0.3333, 0.0, 0.2375], ["C", 0.1667, 0.1667, 0.2375], ["C", 0.3333, 0.5, 0.2375], ["C", 0.5, 0.8333, 0.2375], ["C", 0.5, 0.3333, 0.2375], ["C", 0.6667, 0.6667, 0.2375], ["C", 0.8333, 0.0, 0.2375], ["C", 0.6667, 0.1667, 0.2375], ["C", 0.8333, 0.5, 0.2375], ["C", 0.0, 0.8333, 0.2375], ["C", 0.0, 0.3333, 0.2375], ["H", 0.1667, 0.6667, 0.2612], ["H", 0.3333, 0.0, 0.2612], ["H", 0.1667, 0.1667, 0.2612], ["H", 0.3333, 0.5, 0.2612], ["H", 0.5, 0.8333, 0.2612], ["H", 0.5, 0.3333, 0.2612], ["H", 0.6667, 0.6667, 0.2612], ["H", 0.8333, 0.0, 0.2612], ["H", 0.6667, 0.1667, 0.2612], ["H", 0.8333, 0.5, 0.2612], ["H", 0.0, 0.8333, 0.2612], ["H", 0.0, 0.3333, 0.2612], ["O", 0.869, 0.3817, 0.8983], ["O", 0.136, 0.3108, 0.9641], ["O", 0.2195, 0.2538, 0.8868], ["Dy", 0.1096, 0.2848, 0.7396], ["Si", 0.6883, 0.5252, 0.738], ["Si", 0.165, 0.8666, 0.6785], ["O", 0.1736, 0.8704, 0.8185], ["O", 0.2741, 0.8057, 0.688], ["Dy", 0.356, 0.0394, 0.9315], ["Dy", 0.568, 0.1792, 0.7971], ["Si", 0.0059, 0.3371, 0.6593], ["O", 0.274, 0.6021, 0.7842], ["O", 0.9935, 0.486, 0.9643], ["O", 0.7113, 0.4962, 0.8745], ["O", 0.7683, 0.6714, 0.7577], ["O", 0.2861, 0.0608, 0.8721], ["O", 0.693, 0.7058, 0.9125], ["O", 0.9984, 0.4782, 0.6452], ["O", 0.033, 0.9461, 0.8923], ["Dy", 0.6814, 0.4556, 0.674], ["Dy", 0.5315, 0.7879, 0.9291], ["O", 0.5982, 0.3847, 0.7595], ["O", 0.8198, 0.6516, 0.6448], ["Dy", 0.1807, 0.0584, 0.8006], ["Dy", 0.1496, 0.8126, 0.8673], ["Dy", 0.8421, 0.8427, 0.6705], ["O", 0.8764, 0.1234, 0.7556], ["O", 0.3371, 0.681, 0.961], ["O", 0.5866, 0.1617, 0.8454], ["O", 0.8456, 0.1667, 0.9669], ["O", 0.9714, 0.4005, 0.752], ["O", 0.3208, 0.7637, 0.8486], ["Dy", 0.6829, 0.6999, 0.8641], ["Dy", 0.9047, 0.8299, 0.9326], ["Dy", 0.1402, 0.6521, 0.9351], ["O", 0.1567, 0.3512, 0.6446], ["O", 0.9261, 0.9223, 0.7886], ["O", 0.5215, 0.7428, 0.7555], ["Dy", 0.401, 0.5355, 0.6843], ["Dy", 0.7179, 0.1914, 0.9278], ["O", 0.5117, 0.0104, 0.9607], ["O", 0.692, 0.8461, 0.9632], ["O", 0.1564, 0.8412, 0.9613], ["O", 0.1576, 0.8455, 0.6434], ["O", 0.8068, 0.5074, 0.7175], ["Si", 0.3301, 0.1944, 0.6782], ["O", 0.0766, 0.0843, 0.8416], ["O", 0.9461, 0.1662, 0.9179], ["O", 0.3944, 0.2522, 0.8178], ["Dy", 0.3957, 0.2259, 0.7391], ["O", 0.6771, 0.3313, 0.9637], ["O", 0.1116, 0.2905, 0.7935], ["O", 0.6668, 0.3111, 0.6425], ["O", 0.6671, 0.1611, 0.7441], ["Si", 0.3611, 0.5935, 0.7549], ["O", 0.328, 0.1838, 0.6433], ["Dy", 0.6874, 0.7647, 0.7917], ["O", 0.2286, 0.0298, 0.6914], ["O", 0.2081, 0.5646, 0.8956], ["O", 0.585, 0.5409, 0.7112], ["Si", 0.9902, 0.1729, 0.9517], ["Si", 0.3135, 0.6278, 0.8667], ["Si", 0.4143, 0.8261, 0.6675], ["O", 0.533, 0.9575, 0.8023], ["Dy", 0.0617, 0.333, 0.8839], ["O", 0.6718, 0.8313, 0.6438], ["O", 0.268, 0.5619, 0.7243], ["O", 0.8319, 0.9098, 0.7156], ["Si", 0.8752, 0.5175, 0.8803], ["Si", 0.8258, 0.2452, 0.7592], ["O", 0.3622, 0.4398, 0.7591], ["O", 0.3234, 0.1657, 0.9635], ["O", 0.3492, 0.6761, 0.6468], ["O", 0.487, 0.2477, 0.6933], ["Dy", 0.9064, 0.1015, 0.8134], ["O", 0.3647, 0.0572, 0.7717], ["O", 0.2808, 0.8402, 0.9063], ["O", 0.9477, 0.2722, 0.8439], ["O", 0.0198, 0.3521, 0.6945], ["O", 0.9774, 0.5633, 0.8505], ["O", 0.8108, 0.2652, 0.7949], ["O", 0.5069, 0.4943, 0.6467], ["O", 0.9601, 0.6618, 0.9024], ["Dy", 0.9852, 0.8707, 0.7437], ["O", 0.1134, 0.7513, 0.7531], ["O", 0.0036, 0.0011, 0.6442], ["O", 0.5017, 0.5052, 0.9626], ["O", 0.2404, 0.4881, 0.8444], ["Dy", 0.05, 0.5867, 0.7202], ["O", 0.0129, 0.7743, 0.6955], ["Si", 0.1488, 0.0916, 0.874], ["Dy", 0.036, 0.4444, 0.8123], ["Dy", 0.5582, 0.9479, 0.8534], ["O", 0.1576, 0.1113, 0.7507], ["O", 0.7281, 0.8932, 0.8368], ["Dy", 0.6391, 0.4737, 0.9348], ["O", 0.6158, 0.9868, 0.9025], ["O", 0.8679, 0.1907, 0.645], ["O", 0.9947, 0.0268, 0.9637], ["O", 0.8236, 0.6487, 0.9632], ["O", 0.4764, 0.9659, 0.6459], ["O", 0.5153, 0.8128, 0.6924], ["O", 0.542, 0.2422, 0.9116], ["Dy", 0.4933, 0.2688, 0.8654], ["Dy", 0.663, 0.949, 0.7285], ["O", 0.5713, 0.5921, 0.8223], ["Dy", 0.2999, 0.8318, 0.7877], ["Dy", 0.3472, 0.4235, 0.8095], ["O", 0.4801, 0.6893, 0.8776], ["O", 0.2788, 0.2954, 0.6968]]}, "definitions": "The barrier for holes is the channel's valence edge less the insulator's, and that for electrons is the insulator's conduction edge less the channel's. By our own rule, the glass's valence edge passes over one filled level for every 20 anions, which in oxides usually puts it 0.2 to 0.7 eV under the highest, and with nitrogen can put it further. Its conduction edge passes over up to as many empty levels that are spread over fewer than ten atoms.", "run_times": ["r²SCAN and HSE06 on the channel's crystal in our DFT code (8 atoms): 8 s on 16 vCPUs (Intel Xeon).", "melt, quench and vibrations of the glass with PET-MAD, 6 runs (106 atoms): 1,782 to 1,989 s each on 4 vCPUs (AMD EPYC).", "r²SCAN relaxation of the glass in our DFT code, 6 runs (106 atoms): 130 to 614 s each on 16 vCPUs (AMD EPYC, Intel Xeon).", "levels of the glass in our DFT code, once with HSE06 and twice with dielectric-dependent PBE0, 6 runs (106 atoms): 234 to 644 s each on 16 vCPUs (AMD EPYC, Intel Xeon).", "melt and quench of the insulator on the channel with PET-MAD, 10 runs (278 atoms): 662 to 10,137 s each on 16 vCPUs (AMD EPYC, Intel Xeon).", "r²SCAN relaxation of the stack in our DFT code, 10 runs (374 atoms): 207 to 445 s each on 16 vCPUs (AMD EPYC, Intel Xeon)."]}